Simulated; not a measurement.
{"film": "PtSi", "face": "PtSi(011)", "precursor": "Pt(PF3)4", "co_reactants": ["SiH2I2"], "about": "A calculated cycle of thermal atomic layer deposition (ALD), in growth on one face of the film itself, so it says nothing of nucleation on another material. Its values are calculated, and use a measurement only where they say so. The precursor and the process may never have been tried, and volatility wasn't calculated. * marks an adsorbed species, (g) a gas and (s) a solid. Formulas show which atoms are joined, and no multiple bonds.", "caveat": "In rev-vdW-DF2's tests of this slab with Cl, CO and an adatom, a finer k-mesh than the energies' moved an energy of adsorption by up to 0.02 eV (1.4%), and more held layers by 0.11 eV (9.7%), where the percentages are of those energies' mean size.", "series": ["Thermal ALD on PtSi(011) with SiH2I2, in which the metal's precursor changes", "Thermal ALD on PtSi(011) from Pt(PF3)4, in which the co-reactant changes", "Thermal ALD from Pt(PF3)4 and SiH2I2, in which the film or its face changes"], "conditions": "Pt(PF3)4 at 10 Pa for 2 s, then SiH2I2 at 100 Pa for 10 s, each followed by 5 s in vacuum.", "method": {"slab": "The slab was cut from the crystal at rev-vdW-DF2's lattice (a = 5.657, b = 3.626, c = 5.967 Å), and is 8.2 Å thick, with its lowest 50% of atoms held and Si outermost. In rev-vdW-DF2 it had the lowest surface energy of 37 endings of 9 low-index faces that aren't polar, each in its smallest cell, at chemical potentials midway between those of the film's equilibria with its two neighbouring solids.", "dft": "Plane-wave PAW DFT in our DFT code. Each adsorbed fragment and each step was calculated alone on a slab about 11 to 14 Å wide. Learned potentials proposed poses and paths, and rev-vdW-DF2 gave the structures and the adsorbates' harmonic vibrations. r²SCAN+rVV10, optB88-vdW and RPBE are single points on those. optB88-vdW is close kin to rev-vdW-DF2, so their agreement shows little. RPBE has no dispersion, and can leave a molecule unbound on those structures, which acts as a false barrier to its landing, so its kinetics means little for bulky precursors.", "network": "The steps were listed by rule: the loss of each ligand, the scissions of small fragments, chosen transfers of H and of ligands, and the ways to volatile products. A step outside that list may be faster. A metal complex or silane that any of our cycles doses is taken only in the pose in which it lands, even where a step makes it on the face. Some have a form that is lower by 0.2 to about 2 eV, so such a step can be far too slow.", "rates": "Harmonic transition-state theory, on the adsorbates' own modes less a saddle's lowest, with those under 50 cm⁻¹ raised to that, and ideal gases with their full entropy. There's no tunnelling, and equivalent paths count once. Diffusion and a molecule's landing in its adsorbed state are assumed to have no barrier. An atom joins or leaves a solid, with no barrier, as a bare adatom. On a flat face a lone one usually lies well above the solid, so the last ligand may leave more easily at a real step or island. A metal atom can also do so with one of the face's O, as at a kink, and in a further run with one halogen. Either can give etching, which may or may not be real. Where DFT's layers of a compound film's own elements, or of Al or Zn, gather into islands, atoms also pass straight between those and the solids, which can speed etching as well as growth, though a step's values are a lone adatom's. Other atoms first have to leave theirs.", "simulation": "Our own mean-field rate equations, with 15 sites a nm² and nothing fitted to measurements, ran from the clean face for up to 100 cycles. Residues can go on building up for thousands, so even a growth that isn't marked as still changing may later fall, or stop. By-products never return, one with a metal, Si or B but no C or H leaves no faster than its vapour pressure in that functional allows (where it isn't also a reactant, and the calculated solids and 100 Pa of O2 can make it up; RPBE's is often many powers of ten above the others', and can give false etching), and the face keeps its structure. In a cycle, residues stay on top and block the face, and a solid that their chemical potentials favour is only noted. The precursor was also run by itself, on the steps that all its cycles on this face share, and once more with its metal's carbides, nitrides, oxides and phosphides free to grow and one atomic layer of the film within reach. Any carbon of its own can also become graphite, with no barrier, in a third such run, and in no other. In those three its own O, and its N except on a nitride, are crowded as its other fragments are. No other solid has a surface of its own, so the model can miss the growth of an oxide that ends a real window. The cycles ended sooner only where they repeated exactly, or were very slow to integrate. Any others are marked as still changing if their deposit varied by over 5% plus 0.005 atoms a nm² in the last 30, unless they swing. A swing's mean can depend on the time steps. The metal and each calculated compound of the film's two elements can grow, with no barrier to nucleation or to mixing, though a bare metal atom reaches a compound only through its pure solid, and one atomic layer of the earlier film can react in each cycle, or in the whole of a reactant's run by itself. Many windows rest on that depth. Pt2Si3 is left out, as it's unstable to PtSi and Si at 300 °C in all four functionals. Si or B that nothing takes up stays adsorbed, so its dose limits itself by assumption. Bare foreign adatoms that are under 1e-20 a site name no solid, unless the face also holds islands of them, or bare carbon chains.", "crowding": "A fragment's binding weakens as in DFT's layers of it, or of one with the same two or more atoms other than H, and steeply beyond the densest, which a small cell can make too sharp for a large ligand. Any other, and NH3, is raised by the layer's spreading pressure times its van der Waals footprint, and if it's volatile by at most its binding. Any attraction in DFT's layers is left out, unless single atoms gather into islands. A gas with a calculated vapour pressure counts as volatile above 1e-4 Pa, a sharp switch that can itself start or stop the growth. Only this cycle's own layers lend their curves, so another cycle on this face may crowd the same fragment differently. A molecule that may lie on top of the layer takes almost no room, so one that evaporates slowly can pile up past a layer. A metal complex's saddle is raised as its reactants are, and any other by the mean of its two sides. There are no hydrogen bonds between unlike species, so NH3 and H2O are hindered too much. In 5678 of our rev-vdW-DF2 calculations of a fragment or a saddle in a layer of another, made after this rule was chosen, the mean rise was 0.52 eV, and 0.80 eV by this rule, whose mean error was 0.50 eV (77% of the rises' mean size). 40% of those layers were of O, CO, Cl or F, and 75% on pure metals. A full layer can jam, since a step's products need their whole size in it, which can give a false lack of growth. Growth can be very sensitive to those sizes: making one residue 7% smaller cut one cycle's a hundredfold, and giving fragments that differ only in H their own sizes, in place of one, moved some onsets by over 200 K, in several functionals alike. The model also assumes that H crowds only H, that bare metal atoms crowd only each other, that a co-reactant's own O, N, halogen, Si, B, Al or Zn species crowd only each other (but for O beside a halide or oxide precursor), and that all the rest crowd each other. In DFT's layers those groups do crowd each other. The assumption stands in for a real layer's defects and for reactions on top of it, so the groups' amounts can add up to more than a real face holds. One further run has a single group."}, "checks_against_measurements": ["This model missed our pass mark against published processes (70% of each outcome right, and temperatures within 50 K, better than guessing their median and 75% in order). So did an earlier version, whose cases guided its changes. It ran at its own doses, on flat faces, and is fitted to no case, but wasn't built blind to any. Growth counted, self-limited or not, at any temperature that the paper tried, unless one foreign solid stayed favoured. The figures are rev-vdW-DF2's. Its new cases are too few for a pass. Of 6 processes that grew the metal, it grew it in 3, but all of those are just old cases with one more dose. In 6 that grew an oxide or a nitride, it grew no metal, but nothing else either. For 7 precursors, its temperatures of decomposition were a mean 219 K from the published ones (42% of the absolute temperature; +162 K with its sign), or 120 K (23%; +40 K) if their carbon can become graphite, against 85 K for guessing their median. Many of the published ones are only upper bounds, and one is disputed. On the old cases, which are no test of the changes, it grew the metal in 19 of the 24 that did (RPBE in 4, and rev-vdW-DF2 in 2 if every adsorbate crowds every other), and wrongly in 3 of the 11 that didn't. It was off by 78 K (16%; +58 K) in 18 lowest reported temperatures of growth, against 47 K for guessing, and by 267 K (50%; +255 K) in 8 of decomposition, or 126 K (24%; +37 K) with graphite, against 86 K. Temperatures outside 50 to 650 °C count as those ends, and without graphite 9 of the 15 precursors didn't decompose below 650 °C. Most of the processes that grew the metal burn the ligands of Ru, Rh or Ir, and none confirms the model's growth from a chloride, or of a silicide or an aluminide.", "Against the tabulated enthalpies of 26 whole reactions of 12 precursors (halides, carbonyls and RuO₄), for each molecule of precursor, the mean absolute error was 1.57 eV (47% of the mean size) in rev-vdW-DF2, 1.59 (47%) in r²SCAN+rVV10, 1.94 (57%) in optB88-vdW and 1.76 (52%) in RPBE. Every one was too far uphill in every method, so the methods' spread doesn't show this error. VASP repeated three of them in all but RPBE, and was a further 0.05 to 0.36 eV uphill (2% to 13% of the error). In rev-vdW-DF2, 93 differences between them of over 0.3 eV (5.1 on average) were 15% off, and 95% had the right sign. So rev-vdW-DF2 missed our pass mark (0.5 eV and 15%). For 3 that burn two precursors' ligands, the mean absolute error was 5.53 eV (8.9% of the mean size) in rev-vdW-DF2, 4.46 (7.1%) in r²SCAN+rVV10, 5.67 (9.1%) in optB88-vdW and 4.88 (7.8%) in RPBE. So rev-vdW-DF2 missed our pass mark (the same).", "Against 15 barriers of small molecules on Ru, Rh, Ir and NiAl, derived from measurements (three are those of functionals that match molecular beams, one of them RPBE), the mean absolute error was 0.41 eV (46% of the mean size) in rev-vdW-DF2, 0.50 (55%) in r²SCAN+rVV10, 0.35 (39%) in optB88-vdW and 0.16 (18%) in RPBE. On average rev-vdW-DF2 put the 7 from the gas 0.56 eV (77%) too low, the 5 splittings on the surface 0.29 eV (31%) too low and the 3 recombinations 0.28 eV (22%) too high. In rev-vdW-DF2, 29 differences between them of over 0.2 eV (0.87 on average) were 58% off, and 86% had the right sign. So rev-vdW-DF2 missed our pass mark (0.2 eV and 25%, with differences under 50% off and 85% right in sign). RPBE met it. Trends between faces are barely tested. No measured case had a halogen, a precursor or a large ligand, or was on Mo or a silicide.", "Against 9 binding energies of H, O and small molecules on Ru, Rh and Ir, derived from measurements, the mean absolute error was 0.33 eV (29% of the mean size) in rev-vdW-DF2, 0.49 (43%) in r²SCAN+rVV10, 0.33 (29%) in optB88-vdW and 0.29 (25%) in RPBE. In rev-vdW-DF2, all of them were too strong. RPBE's error is mostly that of NH₃ and two alkanes, which it binds too weakly or not at all. In rev-vdW-DF2, 7 differences between them of over 0.2 eV (0.61 on average) were 25% off, and 100% had the right sign. So rev-vdW-DF2 missed our pass mark (0.2 eV and 25%, with differences under 50% off and 85% right in sign). Trends between faces are barely tested. No measured case had a halogen, a precursor or a large ligand, or was on Mo or a compound."], "this_network": {"fragments": 55, "steps": {"with a saddle": 61, "with no saddle on their lowest proposed path": 3, "with an estimated top": 2, "dropped, since a fragment of theirs falls apart by itself": 2, "left out for want of a value": 1}, "layers": 10, "left_out": ["SiI* + H* → HI* + Si*"]}, "how_steps_are_given": "Each functional's list is the reaction energy and the barrier (electronic, in eV), and log10 of the rate constant per second at 200, 300 and 400 °C. All are for the bare face, and count from reactants that lie apart, so crowding changes them. A rate is the constant times each reactant's coverage, and a landing's is for one site at its dose's pressure. The bonds and the prefactor are rev-vdW-DF2's, and the prefactor goes with the electronic barrier at 300 °C. The lists of fastest steps rank only scissions, chosen transfers and desorption, and not additions or most other reverse steps, which may be faster.", "cycle": {"simulation": "rev-vdW-DF2's at 225 °C", "outcome": "unlimited growth, off the film's composition, with solid Pt5P2 favoured", "its last cycle's balance for each Pt atom, to two figures, without traces but with side reactions, which an endless supply of gas can make huge": "Pt(PF3)4(g) → 0.96 Pt(s) + 4 PF3(g)", "route": "One closed route along that cycle's net flows, for one unit of Pt. Others run beside it, so its net reaction needn't be the balance. On balance this route takes up no SiH2I2.", "net": {"reaction": "Pt(PF3)4(g) → Pt(s) + 4 PF3(g)", "electronic energy, and free energy at 200, 300 and 400 °C with each gas at 1 bar, in eV": {"rev-vdW-DF2": [1.66, -0.88, -1.35, -1.81], "r²SCAN+rVV10": [2.51, -0.03, -0.5, -0.97], "optB88-vdW": [1.62, -0.92, -1.39, -1.86], "RPBE": [1.5, -1.04, -1.52, -1.98]}, "agreement": "The functionals agree on the sign at 300 °C, where they differ by up to 1.02 eV, or 86% of its mean size.", "by_other_methods": {"about": "Enthalpy at 298 K, partly from measurement. The gases and the solid's free atoms are in each method, in Gaussians, with rev-vdW-DF2's vibrations. The atoms condense by their elements' measured enthalpies of sublimation (CRC Handbook, 2000), and a compound forms from its elements in rev-vdW-DF2. It has no spin–orbit coupling, whose lowering of a heavy atom would put deposition further downhill. No rate or simulation uses it. Against the tabulated enthalpies of 12 reductions of gaseous halides and oxides by H₂, the mean absolute error was 0.46 eV (20% of the mean size) in ωB97M-V, 0.55 (23%) in ωB97M(2) and 0.35 (15%) in CCSD(T). So ωB97M-V missed our pass mark (0.5 eV and 15%). On the 26 reactions by which the slabs' methods were checked, the mean absolute error was 0.72 eV (21% of the mean size) in ωB97M-V, 0.85 (25%) in ωB97M(2) and 0.32 (9.4%) in CCSD(T). On the 3 that burn ligands, the mean absolute error was 1.68 eV (2.7% of the mean size) in ωB97M-V, 1.68 (2.7%) in ωB97M(2) and 0.32 (2.1%) in CCSD(T) (on the 1 that gave a value). No scored case had Rh or Ir.", "enthalpy_at_25_°C_eV": {"CCSD(T)": 1.7, "ωB97M-V": 1.4, "ωB97M(2)": 1.92}}}, "doses": [{"dose": "Pt(PF3)4", "sum": "Pt(PF3)4(g) → Pt(s) + 4 PF3(g)", "steps": [{"step": "Pt(PF3)4(g) → Pt(PF3)4*", "rev-vdW-DF2": [-0.52, 0.0, 3.5, 3.4, 2.9], "r²SCAN+rVV10": [-0.66, 0.0, 3.5, 3.5, 3.5], "optB88-vdW": [-0.73, 0.0, 3.5, 3.5, 3.5], "RPBE": [0.27, 0.27, -4.2, -3.5, -2.9]}, {"step": "Pt(PF3)4* → Pt(PF3)3* + PF3*", "note": "Its top is the highest of several saddles.", "rev-vdW-DF2": [-0.8, 0.45, 7.6, 8.5, 9.0], "r²SCAN+rVV10": [-1.0, 0.34, 8.8, 9.4, 9.9], "optB88-vdW": [-0.74, 0.42, 7.9, 8.7, 9.3], "RPBE": [0.1, 1.14, 0.3, 2.4, 3.9], "bonds_at_the_saddle": "Pt–P 2.44 Å", "log10_prefactor": 12.4}, {"step": "Pt(PF3)3* → Pt(PF3)2* + PF3*", "rev-vdW-DF2": [-0.38, 0.36, 9.7, 10.4, 10.8], "r²SCAN+rVV10": [-0.52, 0.48, 8.4, 9.3, 9.9], "optB88-vdW": [-0.27, 0.34, 9.9, 10.5, 11.0], "RPBE": [-0.21, 0.34, 9.9, 10.5, 11.0], "bonds_at_the_saddle": "Pt–P 2.78 Å", "log10_prefactor": 13.5}, {"step": "Pt(PF3)2* → Pt(PF3)* + PF3*", "rev-vdW-DF2": [0.64, 0.89, 3.6, 5.3, 6.4], "r²SCAN+rVV10": [0.73, 1.08, 1.6, 3.6, 5.0], "optB88-vdW": [0.64, 0.85, 4.0, 5.6, 6.7], "RPBE": [0.62, 0.93, 3.2, 4.9, 6.1], "bonds_at_the_saddle": "Pt–P 3.22 Å", "log10_prefactor": 13.1}, {"step": "Pt(PF3)* → Pt* + PF3*", "rev-vdW-DF2": [1.43, 1.55, -2.6, 0.3, 2.3], "r²SCAN+rVV10": [1.61, 1.87, -6.1, -2.6, -0.2], "optB88-vdW": [1.4, 1.48, -2.0, 0.7, 2.6], "RPBE": [2.0, 2.0, -8.3, -4.5, -1.9], "bonds_at_the_saddle": "Pt–P 3.18 Å", "log10_prefactor": 13.8}, {"step": "PF3* → PF3(g)", "times": "4", "rev-vdW-DF2": [0.45, 0.45, 12.8, 13.1, 13.1], "r²SCAN+rVV10": [0.71, 0.71, 9.9, 11.0, 11.8], "optB88-vdW": [0.45, 0.45, 12.7, 13.1, 13.1], "RPBE": [-0.21, 0.0, 13.0, 13.1, 13.1], "log10_prefactor": 17.0}, {"step": "Pt* → Pt(s)", "reaction_energy_eV": {"rev-vdW-DF2": -0.51, "r²SCAN+rVV10": -0.51, "optB88-vdW": -0.49, "RPBE": -0.42}}]}]}, "competing_reactions": {"fastest_steps_of_each_reactant_and_ligand": {"Pt(PF3)4*": [{"step": "Pt(PF3)4* → Pt(PF3)4(g)", "rev-vdW-DF2": [0.52, 0.52, 12.4, 13.1, 13.1], "r²SCAN+rVV10": [0.66, 0.66, 10.9, 12.0, 12.6], "optB88-vdW": [0.73, 0.73, 10.1, 11.3, 12.1], "RPBE": [-0.27, 0.0, 13.0, 13.1, 13.1], "log10_prefactor": 17.6}, {"step": "Pt(PF3)4* → Pt(PF3)3* + PF3*", "values": "as above"}], "SiH2I2*": [{"step": "SiH2I2* → SiH2I2(g)", "rev-vdW-DF2": [0.58, 0.58, 11.2, 12.1, 12.7], "r²SCAN+rVV10": [0.65, 0.65, 10.5, 11.5, 12.2], "optB88-vdW": [0.67, 0.67, 10.3, 11.3, 12.0], "RPBE": [-0.29, 0.0, 13.0, 13.1, 13.1], "log10_prefactor": 17.2}, {"step": "SiH2I2* → SiH2I* + I*", "rev-vdW-DF2": [-1.48, 0.1, 11.9, 12.0, 12.1], "r²SCAN+rVV10": [-1.73, 0.08, 12.0, 12.1, 12.2], "optB88-vdW": [-1.43, 0.15, 11.3, 11.5, 11.7], "RPBE": [-1.57, 0.14, 11.4, 11.6, 11.8], "bonds_at_the_saddle": "Si–I 2.72 Å", "log10_prefactor": 12.8}, {"step": "SiH2I2* → SiHI2* + H*", "rev-vdW-DF2": [-1.37, 0.34, 9.9, 10.3, 10.7], "r²SCAN+rVV10": [-1.63, 0.34, 9.8, 10.3, 10.6], "optB88-vdW": [-1.33, 0.46, 8.6, 9.3, 9.8], "RPBE": [-1.51, 0.47, 8.4, 9.1, 9.6], "bonds_at_the_saddle": "Si–H 1.76 Å", "log10_prefactor": 13.3}], "PF3*": [{"step": "PF3* → PF3(g)", "values": "as above"}, {"step": "PF3* → PF2* + F*", "rev-vdW-DF2": [-1.29, 0.72, 6.5, 7.8, 8.7], "r²SCAN+rVV10": [-1.45, 0.92, 4.4, 6.0, 7.2], "optB88-vdW": [-1.25, 0.7, 6.8, 8.0, 8.9], "RPBE": [-1.57, 0.63, 7.5, 8.6, 9.4], "bonds_at_the_saddle": "F–P 1.85 Å", "log10_prefactor": 14.1}]}, "the_precursor_alone": {"about": "One dose and purge of the precursor on the clean face at 400 °C, in rev-vdW-DF2's simulation.", "gases_given_off_less_taken_up_per_nm2": {"PF3(g)": 8.0, "Pt(PF3)4(g)": -2.0}, "left_on_each_nm2": {}, "one_of_its_routes": "5 PtSi(s) + Pt(PF3)4(g) → Pt6Si5(s) + 4 PF3(g)", "steps": [{"step": "Pt(PF3)4(g) → Pt(PF3)4*", "values": "as above"}, {"step": "Pt(PF3)4* → Pt(PF3)3* + PF3*", "values": "as above"}, {"step": "Pt(PF3)3* → Pt(PF3)2* + PF3*", "values": "as above"}, {"step": "Pt(PF3)2* → Pt(PF3)* + PF3*", "values": "as above"}, {"step": "Pt(PF3)* → Pt* + PF3*", "values": "as above"}, {"step": "PF3* → PF3(g)", "times": "4", "values": "as above"}, {"step": "Pt* → Pt(s)", "values": "as above"}, {"step": "6 PtSi(s) → Pt6Si5(s) + Si*", "reaction_energy_eV": {"rev-vdW-DF2": 0.8, "r²SCAN+rVV10": 0.7, "optB88-vdW": 0.73, "RPBE": 0.7}}, {"step": "Pt(s) + Si* → PtSi(s)", "reaction_energy_eV": {"rev-vdW-DF2": -1.54, "r²SCAN+rVV10": -1.6, "optB88-vdW": -1.52, "RPBE": -1.53}}]}, "by_thermodynamics": {"about": "Each reactant's most favourable overall reaction by itself or with the film, whatever its rate, among the calculated solids and this network's gases, by rev-vdW-DF2's free energy at 300 °C.", "Pt(PF3)4": {"reaction": "5 PtSi(s) + Pt(PF3)4(g) → 2 Pt2Si(s) + 2 PtP2(s) + 3 SiF4(g)", "electronic energy, and free energy at 200, 300 and 400 °C with each gas at 1 bar, in eV": {"rev-vdW-DF2": [-10.28, -11.28, -11.47, -11.65], "r²SCAN+rVV10": [-10.92, -11.92, -12.11, -12.29], "optB88-vdW": [-10.7, -11.71, -11.89, -12.07], "RPBE": [-9.52, -10.53, -10.71, -10.89]}, "agreement": "The functionals agree on the sign at 300 °C, where they differ by up to 1.40 eV, or 12% of its mean size."}, "SiH2I2": {"reaction": "SiH2I2(g) → 1/2 Si(s) + 1/2 SiI4(g) + H2(g)", "electronic energy, and free energy at 200, 300 and 400 °C with each gas at 1 bar, in eV": {"rev-vdW-DF2": [-0.11, -0.29, -0.32, -0.35], "r²SCAN+rVV10": [-0.06, -0.24, -0.27, -0.3], "optB88-vdW": [-0.1, -0.27, -0.3, -0.34], "RPBE": [0.06, -0.11, -0.14, -0.17]}, "agreement": "The functionals agree on the sign at 300 °C, where they differ by up to 0.18 eV, or 70% of its mean size."}}, "decomposition_in_the_gas": {"method": "Single points in Gaussian bases in our DFT code, on PBE0-D3(BJ) structures, for the single steps that a search with the learned potential OrbMol-v2 found likeliest. Saddles have transition-state theory's rates, and bonds that break without one a ceiling, from rejoining at every collision. The rates are for 10 Pa of the vapour in 100 Pa of N2, and are forward ones alone, so less is lost where the products rejoin. Surfaces, chains and routes of several steps aren't counted, and can be far faster. Against 5 measured rates of silanes' and aluminium alkyls' eliminations at high pressure, the rates were off by a mean factor of 18.1 in ωB97M-V, 19.8 in PBE0-D3(BJ) and 86.0 in r²SCAN-D4. As free-energy barriers, in ωB97M-V, 8 differences between them of over 0.2 eV (0.68 on average) were 29% off, and 100% had the right sign. So ωB97M-V missed our pass mark (tenfold, with differences under 50% off and 85% right in sign). No transition metal's rate was checked, nor the slowing at low pressure. These rates aren't in the simulation.", "Pt(PF3)4": {"fastest_at_400_°C": "Pt(PF3)4 → Pt(PF3)3 + PF3", "log10 of a ceiling on the calculated channels' forward rate per second at 200, 300 and 400 °C": {"ωB97M-V": [6.3, 6.7, 6.8], "PBE0-D3(BJ)": [6.0, 6.6, 6.7], "r²SCAN-D4": [5.8, 6.5, 6.7], "ωB97M(2)": [6.0, 6.6, 6.7], "CCSD(T)": [6.3, 6.7, 6.8]}}, "SiH2I2": {"fastest_at_400_°C": "SiH2I2 → SiHI + HI", "log10 of the calculated channels' forward rate per second at 200, 300 and 400 °C": {"ωB97M-V": [-13.2, -8.7, -5.7], "PBE0-D3(BJ)": [-14.2, -9.5, -6.2], "r²SCAN-D4": [-14.1, -9.3, -6.1], "ωB97M(2)": [-13.8, -9.3, -6.1], "CCSD(T)": [-13.5, -9.0, -5.8]}}}}, "simulated_growth": {"about": "Simulated every 25 °C. Growth is the metal's atoms a nm² in the last cycle, and counts from 0.15. It's unlimited, as in chemical vapour deposition, if it's over 30 or if a dose of the precursor by itself still deposits over a quarter as much after 200 to 1,900 s of it, on the shared steps, which lack any traps or routes that this cycle's add. That deposit may then still be changing, by tenfold or more. What one reactant deposits otherwise is named at about that share, and etching is a net loss of the metal. Such rates assume an endless supply of gas. Self-limited growth needn't be saturated, since the cycle may clear the residues that stop a reactant by itself. A window is where growth is self-limited, the metal's share of the deposit is within 9 at.% of the film's, the precursor doesn't go on depositing with its residues, and no foreign solid is named. One is named only if it's favoured at the end of every dose (in unlimited growth, of the precursor's), among the elements and the incomplete set of compounds, nearly all binary, that were calculated. The face also has to hold over one atom a nm² of each of its foreign elements, even if only in whole ligands, so a solid may be favoured within a window too. Of several, the one that gains most for each of its atoms is named, though another may be more stable. All four functionals put every checked deposition from a halide, a carbonyl or RuO4 too far uphill, by about half of its enthalpy's mean size, so a lack of growth, or etching, may be false even where they agree.", "doubt": "Any metal from the precursor by itself grows at this compound face's rates, though it would soon cover the face, so such growth may be false. Growth counts as self-limited at 525 to 650 °C in rev-vdW-DF2; 500 to 650 °C in r²SCAN+rVV10; 375 to 650 °C in optB88-vdW, though it's unlimited at a lower temperature. Only thresholds tell the two apart, so it may still rise in step with the dose. Near or below the simulated amounts of Pt*, DFT's layers rebuild the face or react, so their saturation is unsure, and a real face may go on reacting.", "rev-vdW-DF2": {"outcomes": {"50 to 200 °C": "no growth of PtSi", "225 °C": "unlimited growth, off the film's composition, with solid Pt5P2 favoured", "250 to 400 °C": "unlimited growth, off the film's composition", "425 °C": "unlimited growth", "450 to 475 °C": "unlimited growth; the precursor by itself deposits more if its residues can form Pt5P2", "500 °C": "unlimited growth", "525 °C": "self-limited growth; the precursor by itself deposits more if its residues can form Pt5P2", "550 to 650 °C": "self-limited growth"}, "°C": [100, 150, 200, 250, 300, 350, 400], "Pt in a cycle": [0, 0, 0, 0.44, 0.94, 1.5, 1.9], "Si in a cycle": [0, 0, 0, 0.0078, 0.051, 0.27, 1.1], "Pt from the precursor alone": [0, 0, 0, 0.24, 0.89, 1.5, 1.6], "still_changing_in_the_last_cycle": "200 and 600 to 650 °C", "at_200_°C_where_the_cycles_give_no_growth": {"left_on_each_nm2": {"I*": 5.1, "H*": 3.2, "Pt(PF3)*": 1.6, "Pt*": 0.6}, "most_limiting_step": "None was confirmed. Making SiH2I2* → SiHI2* + H* ten times faster both ways raises the growth a few cycles later from 0.0018 to 0.0051, the most of 23 tried that pile up no residue, but that gain fades. Over the last 20 of 200 more cycles the mean growth is 0.05 with that haste, and 0.05 without. No other step was followed so long."}}, "r²SCAN+rVV10": {"outcomes": {"50 to 275 °C": "no growth of PtSi", "300 to 350 °C": "unlimited growth, off the film's composition, with solid Pt5P2 favoured", "375 to 425 °C": "unlimited growth, off the film's composition, with solid PtP2 favoured", "450 °C": "unlimited growth, off the film's composition, with solid PtP2 favoured; the precursor by itself deposits more if its residues can form Pt5P2", "475 °C": "unlimited growth, off the film's composition; the precursor by itself deposits more if its residues can form Pt5P2", "500 to 525 °C": "self-limited growth, off the film's composition; the precursor by itself deposits more if its residues can form Pt5P2", "550 °C": "self-limited growth, off the film's composition", "575 to 625 °C": "self-limited growth; a dose converts or removes nearly all of the main solid within reach, so the amounts may depend on that assumed depth", "650 °C": "self-limited growth"}, "°C": [100, 150, 200, 250, 300, 350, 400], "Pt in a cycle": [0, 0, 0, 0.0067, 0.23, 2.4, 5.0], "Si in a cycle": [0, 0, 0, 0.0067, 0, 0.026, 0.13], "Pt from the precursor alone": [0, 0, 0, 0, 0.078, 1.1, 4.9], "still_changing_in_the_last_cycle": "300, 475 to 575 and 625 to 650 °C", "at_275_°C_where_the_cycles_give_no_growth": {"left_on_each_nm2": {"I*": 5.1, "Pt(PF3)*": 4.5, "H*": 3.1}, "most_limiting_step": "Pt(PF3)* → Pt* + PF3*, in the dose and purge of SiH2I2. Its barrier on the bare face is 1.87 eV. Made ten times faster both ways, it raises the growth a few cycles later from 0.044 to 0.4, the most of 8 tried that pile up no residue. Over the last 20 of 200 more cycles the mean growth is 0.4 with that haste, and 0.0032 without. It makes a bare adatom, which real growth may not need."}}, "optB88-vdW": {"outcomes": {"50 to 150 °C": "no growth of PtSi", "175 °C": "no growth of PtSi, with solid PtP2 favoured", "200 to 325 °C": "unlimited growth, off the film's composition, with solid PtP2 favoured", "350 °C": "unlimited growth, off the film's composition, with solid PtP2 favoured; the precursor by itself deposits more if its residues can form Pt5P2", "375 to 425 °C": "self-limited growth, off the film's composition", "450 °C": "self-limited growth, off the film's composition, with solid PtP2 favoured", "475 to 500 °C": "self-limited growth, with solid PtP2 favoured; a dose converts or removes nearly all of the main solid within reach, so the amounts may depend on that assumed depth", "525 to 550 °C": "self-limited growth; a dose converts or removes nearly all of the main solid within reach, so the amounts may depend on that assumed depth"}, "°C": [100, 150, 200, 250, 300, 350, 400], "Pt in a cycle": [0, 0.019, 0.17, 2.4, 6.2, 18, 22], "Si in a cycle": [0, 0.019, 0, 0, 0.033, 0.19, 0.86], "Pt from the precursor alone": [0, 0.0061, 0.058, 1.2, 5.9, 9.6, 0.043], "the same if its residues can form solids": [0, 0.0061, 0.058, 1.2, 5.9, 16, 0.033], "still_changing_in_the_last_cycle": "375 to 475 and 550 to 650 °C", "earlier_cycles_that_did_grow_where_the_last_doesn't,_if_ten_or_more": {"175 °C": 49}, "at_175_°C_where_the_cycles_give_no_growth": {"left_on_each_nm2": {"Pt*": 8.7, "I*": 5.1, "H*": 4.9, "Pt(PF3)*": 4.4}, "most_limiting_step": "Pt(PF3)* → Pt* + PF3*, in the dose and purge of SiH2I2. Its barrier on the bare face is 1.48 eV. Made ten times faster both ways, it raises the growth a few cycles later from 0.00044 to 0.23, the most of 19 tried that pile up no residue. Over the last 20 of 200 more cycles the mean growth is 0.21 with that haste, and 0.023 without. It makes a bare adatom, which real growth may not need."}}, "RPBE": {"outcomes": {"50 to 650 °C": "no growth of PtSi"}, "°C": [100, 150, 200, 250, 300, 350, 400], "Pt in a cycle": [0, 0, 0, 0, 0, 0, 0], "Si in a cycle": [0, 0, 0, 0, 0, 0, 0], "Pt from the precursor alone": [0, 0, 0, 0, 0, 0, 0], "at_400_°C_where_the_cycles_give_no_growth": {"left_on_each_nm2": {"Si*": 1.7, "I*": 0.75}}}, "rev-vdW-DF2, if every adsorbate crowds every other": {"50 to 650 °C": "no growth of PtSi"}, "rev-vdW-DF2, if a metal atom can join or leave the film with one halogen, as at a kink": {"50 to 200 °C": "no growth of PtSi", "225 °C": "unlimited growth, off the film's composition, with solid Pt5P2 favoured", "250 to 400 °C": "unlimited growth, off the film's composition", "425 °C": "unlimited growth", "450 to 475 °C": "unlimited growth; the precursor by itself deposits more if its residues can form Pt5P2", "500 °C": "unlimited growth", "525 °C": "self-limited growth; the precursor by itself deposits more if its residues can form Pt5P2", "550 to 650 °C": "self-limited growth"}}, "one_simulated_cycle": {"about": "Cycle 100 of rev-vdW-DF2's simulation at 225 °C, on each nm². Only the largest amounts are given.", "doses": [{"dose": "Pt(PF3)4", "gases_given_off_less_taken_up": {"PF3(g)": 0.56, "Pt(PF3)4(g)": -0.17}, "left_after_its_purge": {"Pt*": 13, "I*": 5.1, "H*": 1.4, "Pt(PF3)*": 1.4}, "change_in_solids": {"Pt(s)": 0.056}}, {"dose": "SiH2I2", "gases_given_off_less_taken_up": {"PF3(g)": 0.11}, "left_after_its_purge": {"Pt*": 13, "I*": 5.1, "H*": 1.4, "Pt(PF3)*": 1.3}, "change_in_solids": {"Pt(s)": 0.1}}]}, "simulated_window_up_to_400_°C": {"rev-vdW-DF2": "none", "r²SCAN+rVV10": "none", "optB88-vdW": "none", "RPBE": "none", "agreement": "No functional has one.", "rev-vdW-DF2, if every adsorbate crowds every other": "none", "rev-vdW-DF2, if the steps whose tops weren't found have no barrier": "none", "rev-vdW-DF2, if a metal atom can join or leave the film with one halogen, as at a kink": "none", "self-limited growth, without the window's other conditions": {"rev-vdW-DF2": "none", "r²SCAN+rVV10": "none", "optB88-vdW": "375 to 400 °C", "RPBE": "none"}}}